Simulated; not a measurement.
{"formula": "CaB2O(OH)6·2H2O", "space_group": "P-1", "property": "surface energy and band edges", "of": {"face": "(0 0 1)", "termination": "H, with H at 0.19 Å, O (out of OH) at 0.34 Å, H at 0.92 Å, H (out of OH) at 1.14 Å and O at 1.82 Å beneath it as cut"}, "method": {"name": "r²SCAN+rVV10 on a slab, with HSE06 for the band edges that are marked so", "program": "dft", "known_error": "In our tests on ten faces, ionisation energies were on average 0.4 eV off in HSE06 and 0.8 in r²SCAN, and up to 1.1 and 1.7 too low (MgO), and seven faces' affinities 0.3 and 0.4 eV off on average, and up to 0.9 and 1.2; the surface energy is untested."}, "notes": ["The band edges are the crystal's own, and leave out the face's states in the gap.", "Layers, chains or molecules can stay where the learned potential left them, with forces under the limit, so the outer atoms' moves are unsure.", "The cut isn't flat, but goes round some atoms.", "The cut breaks 4.2 Ca–O (2.51 Å) bonds per nm², besides 16.7 H···O (1.64 to 1.88 Å) hydrogen bonds, for the two new faces together.", "The slab is bare and stoichiometric. A learned potential (PET-OMat) chose its cut and starting positions, from which r²SCAN+rVV10 relaxed it, with its middle held. A reconstruction may have been missed.", "The remaining notes are on the crystal's structure and ground state.", "The gap in r²SCAN+rVV10 is typically 20 to 30% too narrow, by our tests."], "caution": "Some of these results are doubtful; see the notes after them.", "values": {"surface_energy_J_per_m2": 0.5, "ionisation_energy_eV": 6.54, "electron_affinity_eV": 0.66, "ionisation_energy_hse06_eV": 7.39, "electron_affinity_hse06_eV": 0.12, "gap_at_face_eV": 5.35, "empty_surface_states_below_conduction_bottom_eV": 0.54, "tensile_surface_stress_averaged_over_directions_N_per_m": 0.1, "outer_atoms_move_out_from_slab_middle_A": {"H": -0.89}}, "structure": {"cell": {"a": 6.451, "b": 7.709, "c": 8, "alpha": 68.81, "beta": 68.27, "gamma": 74.08}, "sites": [["Ca", "2i", 0.0952, 0.501, 0.2366], ["H", "2i", 0.0873, 0.1766, 0.6062], ["H", "2i", 0.1525, 0.7513, 0.4205], ["H", "2i", 0.2106, 0.1952, 0.0451], ["H", "2i", 0.1781, 0.8999, 0.0422], ["H", "2i", 0.2625, 0.9954, 0.2731], ["H", "2i", 0.3063, 0.934, 0.4763], ["H", "2i", 0.3805, 0.982, 0.6937], ["H", "2i", 0.4078, 0.2663, 0.7043], ["H", "2i", 0.3975, 0.4197, 0.4464], ["H", "2i", 0.5083, 0.3243, 0.9939], ["B", "2i", 0.1244, 0.8219, 0.8435], ["B", "2i", 0.3499, 0.4991, 0.7926], ["O", "2i", 0.0138, 0.7068, 0.4422], ["O", "2i", 0.1186, 0.0944, 0.1175], ["O", "2i", 0.1522, 0.6461, 0.8058], ["O", "2i", 0.2061, 0.784, 0.006], ["O", "2i", 0.2412, 0.9692, 0.6814], ["O", "2i", 0.3016, 0.3845, 0.6995], ["O", "2i", 0.3557, 0.3832, 0.9857], ["O", "2i", 0.3619, 0.9123, 0.3503], ["O", "2i", 0.4319, 0.4363, 0.3124]], "relaxed_in": "r²SCAN+rVV10", "starting_structure": "a measured one from the Crystallography Open Database", "slab": {"atoms": 132, "thickness_A": 21.3, "surface_cell": {"a": 6.45, "b": 7.71, "gamma": 74.1}}}, "ground_state": {"method": "r²SCAN+rVV10", "program": "dft", "energy_above_hull_meV_per_atom": 0, "magnetic_order": "none"}, "notes_on_the_results": {"notes": ["Relaxing moves H atoms by up to 1.3 Å, so the values are of a face that has rearranged, and may no longer end as it was cut.", "The lowest of the face's empty states lies only 1.19 eV under the vacuum level, and so may reach well outside the face.", "Another cut of this face gives 0.46 J/m²."]}, "run_times": {"this_property": ["The learned potential PET-OMat, first guess at the structure, which DFT may not use (44 atoms): 13 s on 4 vCPUs (Intel Xeon).", "The learned potential PET-OMat, screening and relaxations of candidate slabs, 4 runs: from 4.5 min (at most 128 atoms, 1 face) to 15 min (at most 200 atoms, 7 faces) on 16 vCPUs (Intel Xeon), summing to 32 min.", "r²SCAN+rVV10 relaxation in a fixed cell, 10 runs (cell with vacuum): from 24 s (88 atoms, 6 k-points, 6 steps) to 79 s (132 atoms, 9 k-points, 9 steps) on 16 vCPUs (Intel Xeon), summing to 8.2 min.", "r²SCAN+rVV10 single point, 18 runs: from 7 s (44 atoms, 45 k-points) to 71 s (132 atoms, 9 k-points, cell with vacuum) on 16 vCPUs, summing to 7.0 min.", "r²SCAN+rVV10 single point with band energies, 7 runs: from 5 s (44 atoms, 3×3×3 k-mesh, bands at 1 k-point) to 1.7 min (132 atoms, 12 k-points, bands at 20 k-points, cell with vacuum) on 16 vCPUs (Intel Xeon), summing to 7.3 min.", "HSE06 single point with band energies (44 atoms, 3×3×3 k-mesh, bands at 1 k-point): 22 s on 16 vCPUs (Intel Xeon).", "HSE06 single point, 5 runs (88 atoms, 4 k-points, cell with vacuum): 53 to 67 s each on 16 vCPUs (Intel Xeon), summing to 5.1 min.", "Together these used 16 vCPU-hours.", "These runs were for 5 cuts of its faces together."]}}